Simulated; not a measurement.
{"formula": "BaSrCrAmO6", "space_group": "C2/c", "property": "band gap", "method": {"name": "HSE06, without phonons or spin–orbit coupling", "program": "our DFT code", "known_error": "We have no test on such magnets, and in our tests on four magnetic dioxides of actinides HSE06 missed the measured gap by 0.3 eV on average."}, "notes": ["Whether the gap is direct is judged in the zone of the magnetic cell, which is twice as large as the crystal's primitive cell and folds its bands.", "With americium this gap may depend on the code: in our one test, of its diiodide, VASP's was 0.4 eV narrower than our DFT code's.", "Spin–orbit coupling, which is left out, splits a partly filled f shell, and may change this gap markedly.", "The remaining notes are on the crystal's structure and ground state.", "Nearly all the compounds of Am from which the hull is built are copies of like elements' compounds, so a missing competing phase is likelier than usual.", "A partly filled 5f shell has several states in r²SCAN, and a calculation can end in one that is up to 0.1 eV per atom above the lowest, with another gap and another ranking of the magnetic orders. In our tests against measurement, r²SCAN bound trivalent americium too weakly, by about 0.8 eV for each Am atom, and tetravalent by 0.4. So it can make americium divalent where it really isn't.", "The ground state's moments on americium are the spins alone, without the orbital moments that spin–orbit coupling brings. In trivalent americium, the usual kind, the orbital moment cancels the spin, so americium may really have no moment.", "r²SCAN puts the filled 5f levels of americium too high and the empty ones too low, so the real gap may be much wider than r²SCAN's, as it was by 1.5 to 2 eV in our tests of three dioxides.", "r²SCAN+U can choose the wrong magnetic order, or give one to a crystal that really has none."], "structure": {"cell": {"a": 8.146, "b": 8.277, "c": 8.135, "beta": 90.04}, "sites": [["Ba", "4e", 0, 0.0025, 0.25], ["Sr", "4e", 0, 0.504, 0.25], ["Cr", "4c", 0.25, 0.25, 0], ["Am", "4d", 0.25, 0.25, 0.5], ["O", "8f", 0.0086, 0.2622, 0.039], ["O", "8f", 0.2105, 0.2571, 0.7586], ["O", "8f", 0.247, 0.0074, 0.0001]], "relaxed_in": "r²SCAN+U (U = 1 eV on Cr)", "starting_structure": "a guess, made by putting other elements into another crystal's structure, with its cell estimated from like compounds, by learned potentials and a fit to DFT's volumes"}, "values": {"band_gap_eV": 1.75, "gap_type": "indirect", "least_direct_gap_eV": 1.85, "band_gap_with_spin_orbit_eV": null, "sizes_of_the_largest_moments_within_atomic_spheres_μB": {"Am": 4.03, "Cr": 2.42}}, "ground_state": {"method": "r²SCAN+U", "program": "our DFT code", "energy_above_hull_meV_per_atom": 45, "band_gap_eV": 0.74, "band_gap_with_spin_orbit_eV": 0.66, "magnetic_order": "antiferromagnetic"}, "notes_on_the_results": {"notes": ["HSE06 with spin–orbit coupling isn't set up here for magnets. The change that the coupling makes in r²SCAN+U would leave a gap of 1.67 eV, but what it does to this partly filled shell there needn't hold in HSE06.", "The remaining notes are on the crystal's structure and ground state.", "The crystal's relaxation began in space group P-1 with 20 atoms in the primitive cell, and ended within 0.03 Å of the higher symmetry of space group C2/c."]}, "run_times": {"this_property": ["Our DFT code, HSE06 single point with band energies, 2 runs (40 atoms, 16 k-points, bands at 7 k-points, spin-polarised): 16 to 19 min each on 32 vCPUs (Intel Xeon).", "Our DFT code, PBEsol+U single point, 2 runs (40 atoms, 4 k-points, spin-polarised): 53 to 55 s each on 4 vCPUs (Intel Xeon).", "Our DFT code, PBEsol+U search for the lowest filling of the orbitals (40 atoms, 4 k-points, spin-polarised, light settings): 8.9 min on 4 vCPUs (Intel Xeon).", "Together these used 19 vCPU-hours."]}}